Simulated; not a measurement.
{"formula": "PdCr2O6", "space_group": "Pnnm", "property": "band gap", "method": {"name": "HSE06, without phonons or spin–orbit coupling", "program": "dft", "known_error": "In our tests on 44 magnetic insulators of 3d metals, HSE06 missed the measured gap, mostly an edge of absorption, by 0.7 eV on average, and was usually too wide."}, "notes": ["Coordinates of k are in the reciprocal axes of the conventional cell.", "The remaining notes are on the crystal's structure and ground state.", "r²SCAN+U can choose the wrong magnetic order, or give one to a crystal that really has none."], "values": {"band_gap_eV": 2.14, "gap_type": "indirect, but nearly direct", "valence_top_at": "zone-boundary point k = (0, 0, 0.5)", "conduction_bottom_at": "Γ", "least_direct_gap_eV": 2.15, "least_direct_gap_at": "zone-boundary point k = (0, 0, 0.5)", "sizes_of_the_largest_moments_within_atomic_spheres_μB": {"Cr": 1.73}}, "structure": {"cell": {"a": 4.496, "b": 5.086, "c": 8.097}, "sites": [["Pd", "2a", 0, 0, 0], ["Cr", "4f", 0, 0.5, 0.1884], ["O", "4g", 0.1988, 0.3447, 0], ["O", "8h", 0.2382, 0.8257, 0.1751]], "relaxed_in": "r²SCAN+U (U = 1 eV on Cr)", "starting_structure": "a calculated one from the Alexandria database"}, "ground_state": {"method": "r²SCAN+U", "program": "dft", "energy_above_hull_meV_per_atom": 54, "band_gap_eV": 0.75, "magnetic_order": "antiferromagnetic"}, "run_times": {"this_property": ["HSE06 single point with band energies (18 atoms, 54 k-points, bands at 8 k-points, spin-polarised): 75 s on 16 vCPUs (AMD EPYC)."]}}